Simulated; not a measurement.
{"formula": "La2Ni3AuAs4", "space_group": "P-4m2", "property": "Mössbauer parameters", "of": {"nucleus": "197Au"}, "method": {"name": "r²SCAN", "program": "dft", "known_error": "Those of linear gold(I) were 11 to 38% too small, and those of square-planar gold(III) up to 1.9 mm/s off, most of all where the measured one is near zero."}, "notes": ["Spin–orbit coupling is left out, which can move the gradients at and beside Au. In our tests it moved some heavy elements' by next to nothing, and Bi's in Bi₂Se₃ by over half."], "structure": {"cell": {"a": 4.335, "c": 9.622}, "sites": [["La", "2g", 0, 0.5, 0.2562], ["Ni", "1a", 0, 0, 0], ["Ni", "2g", 0, 0.5, 0.6069], ["Au", "1b", 0.5, 0.5, 0], ["As", "1c", 0.5, 0.5, 0.5], ["As", "1d", 0, 0, 0.5], ["As", "2g", 0, 0.5, 0.855]], "relaxed_in": "r²SCAN", "starting_structure": "a calculated one from the Alexandria database"}, "values": {"sites": {"Au": {"isomer_shift_mm_per_s": null, "quadrupole_splitting_mm_per_s": -0.05, "Vzz_1e21_V_per_m2": -0.44, "asymmetry": 0, "Vzz_axis": "along c"}}}, "ground_state": {"method": "r²SCAN", "program": "dft", "energy_above_hull_meV_per_atom": 43, "magnetic_order": "none"}, "notes_on_the_results": {"notes": ["The parameters are for atoms at rest. Velocities are for the γ ray of 77.3 keV. The splitting has the sign of eQVzz, for the ground level's tabulated quadrupole moment Q of +547 mb (Stone, IAEA, INDC(NDS)-0833, 2021).", "At Au the isomer shift comes out as +1.36 mm/s.", "At Au, a coarser mesh of k-points changes the quadrupole splitting by 0.01 mm/s.", "By Löwdin's projections in the DFT code, Au's d orbitals hold 9.59 electrons, and dxy + dx²−y² − (dxz + dyz)/2 − dz² is +0.04, with z along the axis of Vzz. These counts move charge from anions to cations, so they compare only between sites with like neighbours, and to about 0.03 electron. A positive imbalance makes Vzz more positive, but uneven p orbitals, which aren't counted, often outweigh it.", "The isomer shift is against a source in Pt, from the density at the nucleus by a straight line that is fitted to the measured shifts of 12 sites. It misses those by nearly a fifth of their range, so the shift isn't given as a value."]}, "run_times": {"this_property": ["r²SCAN single point with electric field gradients (10 atoms, 2,250 k-points): 2.3 min on 4 vCPUs (Intel Xeon).", "r²SCAN single point with electric field gradients on a coarser k-mesh as a check (10 atoms, 1,024 k-points): 2.6 min on 4 vCPUs (Intel Xeon).", "r²SCAN single point (10 atoms, 486 k-points): 57 s on 4 vCPUs (AMD EPYC).", "Together these used 23 vCPU-minutes."]}}